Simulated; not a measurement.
{"material": "Pm-3m MgPd(110) on P6₃/mmc Ti₂AlC(0001)", "family": "joints between two conductors", "design": {"substrate": "Ti2AlC", "film": "MgPd", "fit": 1}, "method": "One abrupt interface between two stoichiometric slabs in vacuum, at 0 K, with the film strained to the substrate. Indices are on the axes of each space group's standard setting. Each crystal was relaxed beforehand in r²SCAN+rVV10 in VASP. The learned potential PET-MAD ranked its faces and endings, and with D3 chose the arrangement, and but for magnetic metals and some other magnets set the film's thinning and inner displacements and each slab's far face, which DFT holds as they are. r²SCAN+rVV10 in our DFT code (PAW, 480 eV, dipole correction) relaxed up to 6 Å on each side of the interface, and the same atoms of each slab alone, for up to three pairs of endings. The values are those of the pair with the highest work of separation less the cost of its two cuts, which is the potential's less what the bare slabs gain in DFT.", "check_against_measurements": {"summary": "The works were compared with published values for 30 pairs. The 6 pairs of solid elements, whose values rest on estimated surface energies, were 0.27 J/m² off (root mean square), but the 24 of a metal on a carbide, nitride or boride, mostly measured as liquid drops and then raised by 28% (the median by which the solid metals' calculated surface energies exceed their liquids' measured surface tensions), were 1.3 J/m² too high on average, and their differences hardly beat predicting none (1.15 against 1.26 J/m²). The work functions of 41 faces, nearly all of elements, were 0.31 eV off, and 0.11 eV too low on average. Works between other compounds, and the distance, are unchecked. About a fifth of the library was added after this comparison: most of its magnets, ordered alloys and semimetals, every crystal of over 24 atoms, and those with Pr, Nd or a noble gas.", "properties": {"work of separation": {"bar": "missed, with an error in a change of 1.18 J/m², against a bar of 0.45 and 1.44 for predicting no change", "least_change_taken_as_resolved": "1.45 J/m²"}, "contact potential": {"bar": "missed, with an error in a change of 0.41 eV, against a bar of 0.30 and 0.82 for predicting no change", "least_change_taken_as_resolved": "0.45 eV"}}}, "warnings": ["Nothing tests how far the two crystals would react in time, or whether this interface could be grown. Other faces, endings or oxygen contents can give very different values."], "substrate": {"formula": "Ti2AlC", "space_group": "P6_3/mmc", "lattice_lengths_A": [3.052, 3.052, 13.682], "face": "(0001)", "cells_in_the_ending": 1, "outer_planes_before_relaxing": "Ti, C at 1.1 Å, Ti at 2.3 Å", "on_the_relaxed_bare_face": "each element's outermost atom lies at a depth of 0.0 Å for Ti, 1.1 Å for C and 4.6 Å for Al", "bare_work_function_eV": 4.82}, "film": {"formula": "MgPd", "space_group": "Pm-3m", "lattice_lengths_A": [3.142, 3.142, 3.142], "face": "(110)", "cells_in_the_ending": 1, "outer_planes_before_relaxing": "MgPd, MgPd at 2.2 Å", "on_the_relaxed_bare_face": "each element's outermost atom lies at a depth of 0.0 Å for Mg and 0.3 Å for Pd", "note": "The lattice lengths are the unstrained crystal's, and the bare levels the strained film's.", "bare_work_function_eV": 4.31}, "fit": "6 cells of MgPd(110) on 10 of Ti₂AlC(0001), with [1-11] along [1-100], in 80.7 Å² and 152 atoms; the film is strained by −0.9% and −2.9% in the plane and +1.5% along its normal", "values": {"work_of_separation_J_per_m2": 3.38, "shortest_distance_across_A": 2.52, "contact_potential_eV": -0.51}, "standard_errors": {}, "definitions": {"work_of_separation_J_per_m2": "The energy to part the interface into two relaxed slabs, with the film still strained.", "shortest_distance_across_A": "The shortest distance between an atom of the substrate and one of the film.", "contact_potential_eV": "The film's work function less the substrate's, on the bare faces that join."}, "search": ["the learned potential PET-MAD, with D3's dispersion, relaxed 32 placings of 2 pairs of endings, and has a work of separation of 3.76 J/m² for this one", "Ti₂AlC ends, before relaxing and in one cell of its face, in Ti, C at 1.1 Å, Ti at 2.3 Å", "MgPd ends, before relaxing and in one cell of its face, in MgPd, MgPd at 2.2 Å"], "other_endings": ["in the same DFT with Ti₂AlC ending in Al, Ti at 2.3 Å, which ranks 0.81 J/m² behind: contact potential +0.01 eV and work of separation 2.60 J/m², with a bare work function of 4.29 eV for Ti₂AlC and Pd–Al nearest across (its joined cell's furthest atom, of Al, moved 1.04 Å)"], "bonding": "shortest distance across 2.52 Å (Pd–Ti, the film's atom first); contacts within 1.17 times their covalent radii and 0.7 Å of both atoms' shortest: Pd–Ti 17.4 per nm² at 2.52–3.30 Å, Mg–Ti 14.9 per nm² at 2.80–3.34 Å", "structure": {"cell_A": [[0.0, 5.286, 0.0], [-15.26, 0.0, 0.0], [0.0, 0.0, 38.4]], "symbols": "Al Ti C Ti Al Ti C Ti Al Ti C Ti Al Ti C Ti Al Ti C Ti Al Ti C Ti Al Ti C Ti Al Ti C Ti Al Ti C Ti Al Ti C Ti Al Ti C Ti Al Ti C Ti Al Ti C Ti Al Ti C Ti Al Ti C Ti Al Ti C Ti Al Ti C Ti Al Ti C Ti Al Ti C Ti Al Ti C Ti Mg Pd Mg Pd Mg Pd Mg Pd Mg Pd Mg Pd Mg Pd Mg Pd Mg Pd Mg Pd Mg Pd Mg Pd Mg Pd Mg Pd Mg Pd Mg Pd Mg Pd Mg Pd Mg Pd Mg Pd Mg Pd Mg Pd Mg Pd Mg Pd Mg Pd Mg Pd Mg Pd Mg Pd Mg Pd Mg Pd Mg Pd Mg Pd Mg Pd Mg Pd Mg Pd Mg Pd", "substrate_atoms": 80, "positions_from_the_learned_potential_A": [[-12.2, 1.76, 6.62], [-10.68, 0.88, 8.85], [-12.21, 5.29, 10.01], [-12.21, 1.76, 11.16], [-10.68, 0.88, 13.41], [-12.2, 1.76, 15.66], [-12.2, 5.28, 16.81], [-10.68, 0.89, 17.95], [-13.73, 4.4, 6.62], [-12.21, 3.52, 8.85], [-13.73, 2.64, 10.01], [-13.73, 4.4, 11.16], [-12.21, 3.52, 13.41], [-13.73, 4.4, 15.66], [-13.73, 2.63, 16.82], [-12.22, 3.5, 17.94], [-9.15, 1.76, 6.62], [-7.63, 0.88, 8.85], [-9.15, 5.29, 10.01], [-9.15, 1.76, 11.16], [-7.63, 0.88, 13.41], [-9.15, 1.76, 15.66], [-9.16, 5.28, 16.79], [-7.65, 0.83, 17.92], [-10.68, 4.4, 6.62], [-9.15, 3.52, 8.85], [-10.68, 2.64, 10.01], [-10.68, 4.4, 11.16], [-9.16, 3.52, 13.41], [-10.68, 4.4, 15.66], [-10.67, 2.65, 16.82], [-9.13, 3.54, 17.91], [-6.1, 1.76, 6.62], [-4.58, 0.88, 8.85], [-6.1, 5.29, 10.01], [-6.1, 1.76, 11.16], [-4.58, 0.88, 13.41], [-6.11, 1.75, 15.66], [-6.11, 5.27, 16.8], [-4.6, 0.9, 17.93], [-7.62, 4.4, 6.62], [-6.1, 3.52, 8.85], [-7.63, 2.64, 10.01], [-7.63, 4.4, 11.16], [-6.1, 3.52, 13.41], [-7.63, 4.39, 15.65], [-7.62, 2.63, 16.83], [-6.08, 3.51, 17.95], [-3.05, 1.76, 6.62], [-1.52, 0.88, 8.85], [-3.05, 5.29, 10.01], [-3.05, 1.76, 11.16], [-1.53, 0.88, 13.41], [-3.05, 1.76, 15.66], [-3.05, 0.01, 16.82], [-1.52, 0.9, 17.95], [-4.57, 4.4, 6.62], [-3.05, 3.52, 8.85], [-4.58, 2.64, 10.01], [-4.58, 4.4, 11.16], [-3.05, 3.52, 13.41], [-4.57, 4.41, 15.66], [-4.57, 2.64, 16.79], [-3.07, 3.53, 17.94], [-15.25, 1.76, 6.62], [-13.73, 0.88, 8.85], [-15.26, 5.29, 10.01], [-15.26, 1.76, 11.16], [-13.73, 0.88, 13.41], [-15.26, 1.76, 15.67], [-15.25, 5.29, 16.83], [-13.69, 0.85, 17.93], [-1.52, 4.4, 6.62], [-15.26, 3.52, 8.85], [-1.52, 2.64, 10.01], [-1.52, 4.4, 11.16], [0.0, 3.52, 13.41], [-1.53, 4.41, 15.67], [-1.53, 2.65, 16.81], [-15.26, 3.52, 17.94], [-5.59, 3.17, 31.78], [-8.13, 2.29, 31.52], [-6.86, 1.4, 29.4], [-6.86, 4.04, 29.43], [-5.59, 3.16, 27.19], [-8.13, 2.28, 27.19], [-6.86, 1.41, 24.96], [-6.86, 4.06, 24.94], [-5.57, 3.2, 22.69], [-8.12, 2.35, 22.76], [-6.75, 1.73, 20.49], [-7.07, 4.39, 20.23], [-8.13, 4.93, 31.78], [-10.68, 4.05, 31.52], [-9.4, 3.16, 29.4], [-9.4, 0.52, 29.43], [-8.13, 4.92, 27.19], [-10.68, 4.04, 27.19], [-9.4, 3.18, 24.97], [-9.41, 0.54, 24.95], [-8.14, 5.01, 22.67], [-10.71, 4.09, 22.81], [-9.49, 3.26, 20.66], [-9.35, 0.68, 20.26], [-13.22, 3.17, 31.78], [-0.5, 2.29, 31.52], [-14.49, 1.4, 29.4], [-14.49, 4.04, 29.43], [-13.22, 3.16, 27.19], [-0.5, 2.28, 27.19], [-14.48, 1.38, 24.98], [-14.49, 4.03, 24.94], [-13.21, 3.16, 22.65], [-0.5, 2.24, 22.8], [-14.55, 1.43, 20.58], [-14.36, 4.11, 20.28], [-10.68, 1.41, 31.78], [-13.22, 0.52, 31.52], [-11.95, 4.92, 29.4], [-11.95, 2.28, 29.43], [-10.68, 1.4, 27.19], [-13.22, 0.52, 27.19], [-11.96, 4.94, 25.0], [-11.95, 2.3, 24.95], [-10.67, 1.44, 22.66], [-13.2, 0.53, 22.79], [-11.9, 4.98, 20.53], [-11.99, 2.27, 20.26], [-0.5, 4.93, 31.78], [-3.04, 4.05, 31.52], [-1.77, 3.16, 29.4], [-1.77, 0.52, 29.43], [-0.5, 4.92, 27.19], [-3.05, 4.04, 27.19], [-1.78, 3.15, 24.98], [-1.77, 0.51, 24.94], [-0.47, 4.88, 22.67], [-3.02, 3.99, 22.76], [-1.67, 3.03, 20.53], [-1.81, 0.32, 20.42], [-3.05, 1.41, 31.78], [-5.59, 0.52, 31.52], [-4.32, 4.92, 29.4], [-4.32, 2.28, 29.43], [-3.05, 1.4, 27.19], [-5.59, 0.52, 27.19], [-4.32, 4.93, 24.94], [-4.31, 2.28, 24.94], [-3.06, 1.35, 22.66], [-5.6, 0.55, 22.7], [-4.39, 4.76, 20.5], [-4.12, 2.15, 20.23]], "relaxed_positions_A": [[-12.2, 1.76, 6.62], [-10.68, 0.88, 8.85], [-12.21, 5.29, 10.01], [-12.21, 1.76, 11.16], [-10.68, 0.88, 13.41], [-12.2, 1.76, 15.67], [-12.2, 5.28, 16.83], [-10.68, 0.91, 17.97], [-13.73, 4.4, 6.62], [-12.21, 3.52, 8.85], [-13.73, 2.64, 10.01], [-13.73, 4.4, 11.16], [-12.21, 3.52, 13.41], [-13.73, 4.4, 15.67], [-13.73, 2.63, 16.83], [-12.22, 3.49, 17.96], [-9.15, 1.76, 6.62], [-7.63, 0.88, 8.85], [-9.15, 5.29, 10.01], [-9.15, 1.76, 11.16], [-7.63, 0.88, 13.41], [-9.15, 1.76, 15.67], [-9.15, 5.28, 16.81], [-7.65, 0.83, 17.95], [-10.68, 4.4, 6.62], [-9.15, 3.52, 8.85], [-10.68, 2.64, 10.01], [-10.68, 4.4, 11.16], [-9.16, 3.52, 13.41], [-10.68, 4.41, 15.67], [-10.67, 2.65, 16.83], [-9.12, 3.53, 17.94], [-6.1, 1.76, 6.62], [-4.58, 0.88, 8.85], [-6.1, 5.29, 10.01], [-6.1, 1.76, 11.16], [-4.58, 0.88, 13.41], [-6.11, 1.76, 15.67], [-6.1, 5.28, 16.82], [-4.59, 0.9, 17.96], [-7.62, 4.4, 6.62], [-6.1, 3.52, 8.85], [-7.63, 2.64, 10.01], [-7.63, 4.4, 11.16], [-6.1, 3.52, 13.41], [-7.62, 4.39, 15.66], [-7.62, 2.63, 16.84], [-6.08, 3.52, 17.98], [-3.05, 1.76, 6.62], [-1.52, 0.88, 8.85], [-3.05, 5.29, 10.01], [-3.05, 1.76, 11.16], [-1.53, 0.88, 13.41], [-3.04, 1.76, 15.67], [-3.05, 0.01, 16.84], [-1.51, 0.89, 17.97], [-4.57, 4.4, 6.62], [-3.05, 3.52, 8.85], [-4.58, 2.64, 10.01], [-4.58, 4.4, 11.16], [-3.05, 3.52, 13.41], [-4.57, 4.41, 15.67], [-4.57, 2.64, 16.8], [-3.08, 3.53, 17.96], [-15.25, 1.76, 6.62], [-13.73, 0.88, 8.85], [-15.26, 5.29, 10.01], [-15.26, 1.76, 11.16], [-13.73, 0.88, 13.41], [-15.26, 1.76, 15.68], [-15.25, 5.29, 16.84], [-13.69, 0.86, 17.96], [-1.52, 4.4, 6.62], [-15.26, 3.52, 8.85], [-1.52, 2.64, 10.01], [-1.52, 4.4, 11.16], [0.0, 3.52, 13.41], [-1.52, 4.41, 15.68], [-1.53, 2.65, 16.84], [-15.24, 3.53, 17.96], [-5.61, 3.18, 31.87], [-8.15, 2.3, 31.61], [-6.88, 1.41, 29.49], [-6.88, 4.05, 29.52], [-5.61, 3.17, 27.28], [-8.15, 2.29, 27.28], [-6.87, 1.42, 25.03], [-6.88, 4.07, 25.01], [-5.59, 3.2, 22.73], [-8.13, 2.35, 22.83], [-6.79, 1.73, 20.54], [-7.09, 4.41, 20.24], [-8.15, 4.94, 31.87], [-10.69, 4.06, 31.61], [-9.42, 3.17, 29.49], [-9.42, 0.53, 29.52], [-8.15, 4.93, 27.28], [-10.69, 4.05, 27.28], [-9.42, 3.19, 25.04], [-9.42, 0.55, 25.02], [-8.16, 5.01, 22.72], [-10.73, 4.12, 22.86], [-9.49, 3.27, 20.71], [-9.4, 0.69, 20.27], [-13.24, 3.18, 31.87], [-0.52, 2.3, 31.61], [-14.51, 1.41, 29.49], [-14.51, 4.05, 29.52], [-13.24, 3.17, 27.28], [-0.52, 2.29, 27.28], [-14.5, 1.4, 25.04], [-14.5, 4.04, 25.01], [-13.23, 3.18, 22.7], [-0.52, 2.26, 22.86], [-14.56, 1.46, 20.61], [-14.4, 4.15, 20.29], [-10.69, 1.42, 31.87], [-13.24, 0.53, 31.61], [-11.97, 4.93, 29.49], [-11.96, 2.29, 29.52], [-10.69, 1.41, 27.28], [-13.24, 0.53, 27.28], [-11.97, 4.95, 25.06], [-11.96, 2.31, 25.01], [-10.68, 1.46, 22.71], [-13.21, 0.54, 22.83], [-11.92, 4.99, 20.54], [-12.01, 2.29, 20.27], [-0.52, 4.94, 31.87], [-3.06, 4.06, 31.61], [-1.79, 3.17, 29.49], [-1.79, 0.53, 29.52], [-0.52, 4.93, 27.28], [-3.06, 4.05, 27.28], [-1.8, 3.16, 25.05], [-1.79, 0.52, 25.01], [-0.49, 4.9, 22.71], [-3.04, 4.0, 22.8], [-1.7, 3.03, 20.56], [-1.82, 0.32, 20.41], [-3.06, 1.42, 31.87], [-5.61, 0.53, 31.61], [-4.34, 4.93, 29.49], [-4.33, 2.29, 29.52], [-3.06, 1.41, 27.28], [-5.61, 0.53, 27.28], [-4.33, 4.93, 25.01], [-4.33, 2.29, 25.0], [-3.07, 1.35, 22.7], [-5.62, 0.56, 22.75], [-4.4, 4.76, 20.53], [-4.15, 2.13, 20.26]], "largest_force_eV_per_A": 0.033}, "run_times": ["structure search with the learned potential PET-MAD and D3 (152 atoms): 146 s on 16 vCPUs (AMD EPYC).", "r²SCAN+rVV10 relaxation of a slab in our DFT code, 5 runs (72 to 152 atoms): 73 to 514 s each on 16 vCPUs (AMD EPYC).", "r²SCAN+rVV10 single point of a slab in our DFT code, 5 runs (72 to 152 atoms): 41 to 300 s each on 16 vCPUs (AMD EPYC, Intel Xeon)."]}